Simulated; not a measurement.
{"formula": "Zr5Sn3Se", "space_group": "P6_3/mcm", "property": "phonon spectrum", "method": {"name": "harmonic phonons by finite displacements in r²SCAN", "program": "The DFT code for the forces and phonopy 4.13 for the interpolation, with our own scripts for the force constants and sums", "known_error": "In our tests on crystals that r²SCAN makes metals without moments, the entropy at 298 K was typically 2% from the measured one and at worst 13% too low (13 crystals), the highest optical frequency at Γ, without any longitudinal shift, typically 4% and at worst 14% (14), and the zone's boundary wasn't tested."}, "notes": ["The force constants are from frozen waves at 4 distinct wavevectors, on a superlattice that is at least 12 Å across.", "The electrons are smeared by 0.15 eV, which weakens any anomaly that comes from the Fermi surface.", "The sums over the modes are given whether or not the crystal survives to each temperature, and leave out anharmonicity, thermal expansion and the electrons' part.", "The k-points can move a metal's low modes far: in our tests a denser mesh raised one by half in one metal, and made a large imaginary one real in another.", "An instability that the Fermi surface causes between the calculated wavevectors could be missed, as could a weak one to a uniform strain.", "The Debye temperature is that of a Debye spectrum with the same mean frequency, and can lie far from the usual one, which rests on the sound waves.", "The dispersion's lines are in the reciprocal axes of the conventional cell, and run from Γ up to the wave that doubles the primitive cell. A point with * is interpolated, which is least sure for the lowest branches, and can make a real mode imaginary.", "The values leave out spin–orbit coupling."], "values": {"has_imaginary_modes": false, "highest_frequency_cm-1": 278, "optical_frequencies_at_gamma_cm-1": [70, 70, 85, 85, 94, 94, 99, 99, 106, 108, 109, 110, 110, 111, 118, 133, 135, 135, 136, 138, 138, 143, 143, 148, 149, 164, 164, 173, 173, 174, 177, 178, 180, 180, 184, 186, 186, 187, 187, 193, 193, 199, 199, 204, 204, 217, 224, 224, 235, 245, 278], "frequencies_at_zone_boundary_cm-1": {"M": [60, 60, 61, 69, 72, 75, 88, 90, 94, 96, 97, 98, 100, 100, 113, 116, 116, 124, 127, 133, 138, 139, 140, 140, 141, 146, 146, 151, 161, 163, 165, 165, 173, 173, 176, 177, 180, 182, 185, 186, 191, 194, 194, 198, 201, 203, 204, 204, 215, 230, 238, 240, 242, 276], "A": [75, 75, 75, 75, 91, 91, 91, 91, 101, 101, 103, 103, 106, 106, 106, 106, 118, 118, 124, 124, 124, 124, 128, 128, 147, 147, 147, 147, 162, 162, 173, 173, 173, 173, 182, 182, 192, 192, 192, 192, 196, 196, 199, 199, 199, 199, 199, 199, 215, 215, 215, 215, 245, 245], "L": [81, 81, 86, 86, 90, 90, 90, 90, 100, 100, 102, 102, 108, 108, 110, 110, 112, 112, 125, 125, 129, 129, 139, 139, 154, 154, 156, 156, 160, 160, 164, 164, 172, 172, 174, 174, 177, 177, 185, 185, 195, 195, 198, 198, 203, 203, 206, 206, 217, 217, 222, 222, 240, 240]}, "dispersion_cm-1": {"(ζ, 0, 0)": {"ζ = 0": [0, 0, 0, 70, 70, 85, 85, 93, 93, 99, 99, 105, 108, 109, 110, 110, 111, 118, 133, 135, 135, 136, 138, 138, 143, 143, 148, 149, 164, 164, 173, 173, 174, 177, 178, 180, 180, 184, 186, 186, 187, 187, 193, 193, 199, 199, 204, 204, 217, 224, 224, 235, 245, 278], "ζ = 1/4*": [33, 34, 60, 69, 72, 79, 86, 87, 92, 92, 96, 102, 102, 111, 112, 115, 118, 120, 123, 135, 137, 139, 140, 145, 145, 145, 148, 153, 156, 158, 167, 172, 173, 177, 178, 178, 180, 183, 184, 186, 187, 192, 194, 196, 201, 201, 202, 204, 215, 227, 232, 237, 244, 277], "ζ = 1/2": [60, 60, 61, 69, 72, 75, 88, 90, 94, 96, 97, 98, 100, 100, 113, 116, 116, 124, 127, 133, 138, 139, 140, 140, 141, 146, 146, 151, 161, 163, 165, 165, 173, 173, 176, 177, 180, 182, 185, 186, 191, 194, 194, 198, 201, 203, 204, 204, 215, 230, 238, 240, 242, 276]}, "(ζ, ζ, 0)": {"ζ = 0": [0, 0, 0, 70, 70, 85, 85, 93, 93, 99, 99, 105, 108, 109, 110, 110, 111, 118, 133, 135, 135, 136, 138, 138, 143, 143, 148, 149, 164, 164, 173, 173, 174, 177, 178, 180, 180, 184, 186, 186, 187, 187, 193, 193, 199, 199, 204, 204, 217, 224, 224, 235, 245, 278], "ζ = 1/3*": [58, 64, 64, 69, 82, 82, 82, 82, 86, 90, 90, 105, 105, 114, 114, 114, 116, 122, 132, 133, 133, 139, 139, 145, 145, 145, 145, 146, 156, 157, 167, 167, 171, 173, 173, 180, 184, 186, 186, 186, 190, 190, 197, 197, 198, 204, 204, 207, 211, 235, 235, 241, 241, 276], "ζ = 1/2": [60, 60, 61, 69, 72, 75, 88, 90, 94, 96, 97, 98, 100, 100, 113, 116, 116, 124, 127, 133, 138, 139, 140, 140, 141, 146, 146, 151, 161, 163, 165, 165, 173, 173, 176, 177, 180, 182, 185, 186, 191, 194, 194, 198, 201, 203, 204, 204, 215, 230, 238, 240, 242, 276]}, "(0, 0, ζ)": {"ζ = 0": [0, 0, 0, 70, 70, 85, 85, 93, 93, 99, 99, 105, 108, 109, 110, 110, 111, 118, 133, 135, 135, 136, 138, 138, 143, 143, 148, 149, 164, 164, 173, 173, 174, 177, 178, 180, 180, 184, 186, 186, 187, 187, 193, 193, 199, 199, 204, 204, 217, 224, 224, 235, 245, 278], "ζ = 1/4*": [42, 42, 68, 79, 79, 83, 83, 96, 96, 104, 104, 105, 106, 107, 107, 107, 110, 116, 128, 128, 130, 133, 133, 143, 143, 146, 146, 154, 154, 158, 170, 170, 175, 182, 183, 183, 187, 189, 189, 189, 191, 191, 191, 191, 201, 201, 206, 206, 220, 221, 222, 222, 228, 270], "ζ = 1/2": [75, 75, 75, 75, 91, 91, 91, 91, 101, 101, 103, 103, 106, 106, 106, 106, 118, 118, 124, 124, 124, 124, 128, 128, 147, 147, 147, 147, 162, 162, 173, 173, 173, 173, 182, 182, 192, 192, 192, 192, 196, 196, 199, 199, 199, 199, 199, 199, 215, 215, 215, 215, 245, 245]}}, "density_of_states": {"bin_width_cm-1": 20, "percent_of_modes": [0, 0, 1, 6, 12, 12, 11, 11, 12, 15, 10, 6, 1, 1]}, "mean_frequency_cm-1": 151, "mean_frequency_by_element_cm-1": {"Zr": 156, "Sn": 135, "Se": 173}, "debye_temperature_of_the_mean_frequency_K": 290, "widest_gap_cm-1": 0, "zero_point_energy_meV_per_atom": 28.1, "vibrational_free_energy_meV_per_atom": {"50 K": 28, "100 K": 24, "200 K": 4, "298 K": -27, "600 K": -166, "1000 K": -411}, "vibrational_entropy_J_per_K_mol_atoms": {"50 K": 3.2, "100 K": 11.8, "200 K": 25.8, "298 K": 35.0, "600 K": 52.0, "1000 K": 64.7}, "isochoric_heat_capacity_J_per_K_mol_atoms": {"50 K": 7.6, "100 K": 17.0, "200 K": 22.4, "298 K": 23.8, "600 K": 24.6, "1000 K": 24.8}, "isochoric_specific_heat_at_298_K_J_per_g_K": 0.24, "mean_on_site_force_constant_N_per_m": {"Zr": 143, "Sn": 142, "Se": 157}, "rms_displacement_along_one_axis_at_298_K_Å": {"Zr": 0.071, "Sn": 0.072, "Se": 0.075}, "rms_displacement_along_one_axis_at_0_K_Å": {"Zr": 0.037, "Sn": 0.035, "Se": 0.038}, "rms_displacement_by_axis_at_298_K_Å": {"Zr": {"c": 0.076, "perpendicular to c": 0.069}, "Sn": {"c": 0.082, "perpendicular to c": 0.067}, "Se": {"c": 0.061, "perpendicular to c": 0.081}}}, "structure": {"cell": {"a": 8.62, "c": 6.056}, "sites": [["Zr", "4d", "1/3", "2/3", 0], ["Zr", "6g", 0.2626, 0, 0.25], ["Sn", "6g", 0.6038, 0, 0.25], ["Se", "2b", 0, 0, 0]], "relaxed_in": "r²SCAN", "starting_structure": "a calculated one from the Materials Project"}, "ground_state": {"method": "r²SCAN", "program": "dft", "energy_above_hull_meV_per_atom": 0, "magnetic_order": "none"}, "notes_on_the_results": {"notes": ["The zone's boundary is listed only where a wave doubles the cell. The softest mode there has 49% of its kinetic energy on Zr, 34% on Sn and 17% on Se, and moves the atoms mostly along c. Zr moves furthest.", "The spectrum has no gap wider than 6 cm⁻¹."]}, "run_times": {"this_property": ["r²SCAN single point (18 atoms, 288 k-points): 42 s on 4 vCPUs (AMD EPYC).", "r²SCAN single point, 29 runs: from 60 s (18 atoms, 288 k-points) to 4.0 min (36 atoms, 144 k-points) on 16 vCPUs (AMD EPYC), summing to 74 min.", "phonopy, phonon spectrum and thermal properties from given force constants (18 atoms): 2 s on 4 vCPUs (Intel Xeon).", "phonopy, phonon density of states from given force constants (18 atoms): 1 s on 4 vCPUs (Intel Xeon).", "phonopy, phonon dispersion from given force constants (18 atoms): 1 s on 4 vCPUs (Intel Xeon).", "Together these used 20 vCPU-hours."]}}